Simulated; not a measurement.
{"formula": "AgAuO2", "space_group": "P2_1/c", "property": "point defect", "of": {"defect": "interstitial H"}, "method": {"name": "DD-RSH-CAM supercell at one k-point, with the atoms held where r²SCAN left them after a search in PBEsol, and corrected for its size", "program": "VASP 6.6.1, with our DFT code for the band gap and the permittivities, and pydefect 0.10.1 for the correction", "known_error": "Hydrogen's levels were 0.13 eV from measured ones on average in eight semiconductors."}, "notes": ["Charges from +1 to −1 were calculated, in a supercell of 64 atoms whose images lie 10.3 Å apart. There, at one mean-value k-point, away from Γ, VASP relaxed eleven defect structures with PBEsol, and then, with r²SCAN, the best at each charge that the defect held. A relaxation stops, often at its first step in the second functional, once it is predicted to gain under 4 meV more in the first or 8 meV in the second, and that gain is counted. One that runs out of steps may have up to 50 meV left. The size correction (after Kumagai and Oba) uses a static permittivity of 8.6 to 17.8 by axis.", "Only its likeliest places were calculated, so a lower one may have been missed.", "The remaining notes are on the crystal's structure and ground state.", "r²SCAN puts Cu's and Ag's filled d levels too high, so such a compound's gap is typically 0.8 to 1.5 eV too narrow, and can close."], "caution": "Some of these results are doubtful; see the notes after them.", "structure": {"cell": {"a": 5.663, "b": 3.852, "c": 5.478, "beta": 104.6}, "sites": [["Ag", "2a", 0, 0, 0], ["Au", "2d", 0.5, 0, 0.5], ["O", "4e", 0.3021, 0.2062, 0.7202]], "relaxed_in": "r²SCAN", "starting_structure": "a calculated one from the Materials Project"}, "values": {"stable_charges": null, "transition_levels": null}, "ground_state": {"method": "r²SCAN", "program": "our DFT code", "energy_above_hull_meV_per_atom": 0, "magnetic_order": "none"}, "notes_on_the_results": {"notes": ["VASP then ran DD-RSH-CAM on four of the defect's structures and on the perfect cell, with the atoms held. Those are the states that were stable in r²SCAN or might become so, and the hybrid hasn't tested any other charge. The valence-band top is the perfect cell's highest level, moved by r²SCAN's step from its k-point to the true top, and the gap of 2.3 eV is DD-RSH-CAM's by our DFT code. These values leave out spin–orbit coupling, which widens the ground state's gap by 0.03 eV. DD-RSH-CAM's share of exact exchange falls from 100% at short range to 12% at long range, which is the inverse of the crystal's electronic permittivity, and is half way between at 0.3 Å. Where a band edge is made of d levels whose shell isn't full, DD-RSH-CAM's gap can be far too wide: by 1 to 3 eV in the monoxides from MnO to NiO (Liu et al., 2020, J. Phys.: Condens. Matter 32, 015502). In our tests it is 0.7 eV too wide in TiO₂, whose shell is empty, and in LiCoO₂, whose cobalt has no moment, it is 6.5 eV where HSE06 gives 4.2.", "Its levels in DD-RSH-CAM aren't settled, since at a charge of 0 a carrier has a wide orbital, which in so small a cell gains up to 0.2 eV too much by exchange with itself.", "Counting from the valence-band top, the study from r²SCAN's energies, in HSE06's gap of 1.8 eV, has (+1/0) shallow, about 0.082 eV from the conduction-band bottom by a hydrogen-like model.", "These further numbers aren't settled. By DD-RSH-CAM's own states, at +1, 0 and −1, (+1/0) lies 0.41 eV below the conduction-band bottom. The energy of so spread an electron depends on the cell. At its one k-point, the perfect crystal's lowest empty level lies 0.00 eV above the conduction-band bottom, and the electron gains up to 0.23 eV by exchange with itself.", "The remaining notes are on the crystal's structure and ground state.", "Only estimates put some other structures of this formula higher, so one may still be lower. They rest partly on a stored DFT result in VASP's r²SCAN, shifted by a fit to the scale of our DFT code's r²SCAN, and partly on a structure that a learned potential relaxed, and DFT didn't."]}, "run_times": {"this_property": ["Our DFT code, r²SCAN DFPT permittivity and Born charges with their ground state (8 atoms, 210 k-points, further k-points of its own for the field's response): 27 s on 16 vCPUs (AMD EPYC).", "Our DFT code, RPA@r²SCAN dielectric matrix at one q-point with its ground state (8 atoms, 6 k-points, 1,038 empty bands, 150 eV screening cutoff): 15 s on 16 vCPUs (Intel Xeon).", "Our DFT code, DD-RSH-CAM single point (8 atoms, 147 k-points): 44 s on 16 vCPUs (AMD EPYC).", "Our DFT code, DD-RSH-CAM's screened stand-in single point with band energies (8 atoms, 147 k-points, bands at 3 k-points): 81 s on 16 vCPUs (AMD EPYC).", "Our DFT code, r²SCAN single point (8 atoms, 90 k-points): 6 s on 4 vCPUs (AMD EPYC).", "Our DFT code, HSE06 single point with band energies (8 atoms, 147 k-points, bands at 3 k-points): 68 s on 16 vCPUs (AMD EPYC).", "Our DFT code, r²SCAN single point with band energies (8 atoms, 160 k-points, bands at 4 k-points): 8 s on 4 vCPUs (AMD EPYC).", "Our DFT code, r²SCAN DFPT Γ-point phonons, permittivity and Born charges with their ground state (8 atoms, 210 k-points, further k-points of its own for the field's response): 49 s on 16 vCPUs (AMD EPYC).", "pydefect, finite-size charge corrections, 14 runs: 2 to 3 s each on 4 vCPUs (AMD EPYC), summing to 32 s.", "Its runs, timed or not, include those on the perfect crystal, and the semilocal search for the defect's structures."]}}